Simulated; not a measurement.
{"formula": "RuSbO4", "space_group": "P2_1/c", "property": "Mössbauer parameters", "of": {"nucleus": "99Ru"}, "method": {"name": "r²SCAN", "program": "dft", "known_error": "In our tests its isomer shifts missed 11 measured ones by 0.06 mm/s on average, of a range of 1.9."}, "notes": ["The parameters are for atoms at rest. Velocities are for the γ ray of 89.4 keV. The coupling is eQVzz, for the excited level's tabulated quadrupole moment Q of +231 mb (Stone, IAEA, INDC(NDS)-0833, 2021).", "The hyperfine field rests on the calculated magnetic order, leaves out its orbital and dipolar parts, which can be as large, and isn't given as a value. In our tests on two oxides, with parallel spins, it was 0.9 and 2.9 times the measured one.", "The isomer shift is against Ru metal, from the density at the nucleus by a straight line that is fitted to the measured shifts of 11 sites. Four of those are complex ions, which we calculated in salts of our own choice. We haven't compared this nucleus's calculated couplings with measured ones.", "Spin–orbit coupling is left out, which can move the gradients at and beside Sb. In our tests it moved some heavy elements' by next to nothing, and Bi's in Bi₂Se₃ by over half.", "The gradients are those of the magnetic state, whose order, uneven filling of the orbitals or slight distortion can give a site a gradient or an asymmetry that the structure's symmetry forbids.", "The gradient at Ru depends on how its open d shell is filled, which spin–orbit coupling, left out here, can change. In our tests on four salts of Fe with nearly degenerate d orbitals, the splittings were mostly 1.6 to 3 times too large.", "The remaining notes are on the crystal's structure and ground state.", "The magnetic orders were compared without spin–orbit coupling, which is strong on Ru, and can change which is lowest.", "r²SCAN can choose the wrong magnetic order, or give one to a crystal that really has none."], "caution": "The crystal's structure or ground state is in some doubt; see the notes after the results.", "structure": {"cell": {"a": 5.576, "b": 4.647, "c": 5.612, "beta": 111.58}, "sites": [["Ru", "2a", 0, 0, 0], ["Sb", "2d", 0.5, 0, 0.5], ["O", "4e", 0.156, 0.1913, 0.3517], ["O", "4e", 0.3519, 0.6979, 0.6616]], "relaxed_in": "r²SCAN", "starting_structure": "a calculated one from the Alexandria database"}, "values": {"sites": {"Ru": {"isomer_shift_mm_per_s": -0.56, "quadrupole_coupling_mm_per_s": -1.0, "Vzz_1e21_V_per_m2": -12.9, "asymmetry": 0.51, "Vzz_axis": "at 86° to its shortest bond (to O)", "contact_hyperfine_field_T": null}}}, "ground_state": {"method": "r²SCAN", "program": "dft", "energy_above_hull_meV_per_atom": 0, "magnetic_order": "antiferromagnetic"}, "notes_on_the_results": {"notes": ["At Ru the calculation gives a contact hyperfine field of size 17.5 T.", "By Löwdin's projections, Ru's d orbitals hold 6.44 electrons, and dxy + dx²−y² − (dxz + dyz)/2 − dz² is −0.32, with z along the axis of Vzz. These counts move charge from anions to cations, so they compare only between sites with like neighbours, and to about 0.03 electron. A positive imbalance makes Vzz more positive, but uneven p orbitals, which aren't counted, often outweigh it.", "The remaining notes are on the crystal's structure and ground state.", "Without a U, the gap in r²SCAN of a compound with moments on an open d shell can be several times too narrow."]}, "run_times": {"this_property": ["r²SCAN single point with electric field gradients (24 atoms, 144 k-points, spin-polarised): 45 s on 16 vCPUs (AMD EPYC).", "r²SCAN single point (24 atoms, 144 k-points, spin-polarised): 49 s on 16 vCPUs (AMD EPYC).", "Together these used 25 vCPU-minutes."]}}